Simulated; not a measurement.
{"formula": "C7H2ClF3O2", "space_group": "P2_1/c", "property": "refractive index and optical absorption", "method": {"name": "r²SCAN+rVV10 by independent particles, moved to HSE06's gap, without excitons, local fields, phonons or spin–orbit coupling", "program": "dft", "known_error": "In our tests on three crystals of molecules or rare-gas atoms the refractive index was 6 to 9% too high, partly because their relaxed cells are denser than the measured ones."}, "notes": ["Local fields, which are strong in a molecule or a molecular ion, would lower the index most along its bonds, and can halve the birefringence, though they hardly changed a carbonate's.", "The onsets rest on HSE06's gap, which is too narrow in such crystals, and leave out excitons, which lower a real edge and so take back much of that error, or reverse it. In our two tests, that gap lay 0.3 and 0.4 eV above the measured edge of absorption.", "The remaining notes are on the crystal's structure and ground state.", "In a crystal of molecules, the gap in r²SCAN+rVV10 was typically 35 to 45% narrower than by G₀W₀ in our tests."], "values": {"refractive_index_at_long_wavelengths": 1.76, "electronic_permittivity": 3.09, "refractive_index_at_589_nm": 1.81, "refractive_index_at_589_nm_by_polarisation": {"at 44° from a": 1.46, "at 28° from c": 1.91, "along b": 2.01}, "birefringence_at_long_wavelengths": 0.491, "birefringence_at_589_nm": 0.555, "abbe_number": 20, "onset_of_direct_absorption_at_1_per_μm_eV": 4.43, "onset_above_band_gap_eV": 0.49, "onset_of_direct_absorption_at_10_per_μm_eV": 4.5, "direct_absorption_at_589_nm_per_μm": 0, "efficiency_of_an_ideal_solar_cell_0.5_μm_thick_by_direct_absorption_percent": 0.0}, "structure": {"cell": {"a": 4.306, "b": 13.509, "c": 12.211, "beta": 106}, "sites": [["C", "4e", 0.0848, 0.2349, 0.271], ["C", "4e", 0.1415, 0.1379, 0.2438], ["C", "4e", 0.168, 0.1874, 0.7126], ["C", "4e", 0.2845, 0.1181, 0.1572], ["C", "4e", 0.3151, 0.2049, 0.6255], ["C", "4e", 0.372, 0.1976, 0.099], ["C", "4e", 0.3987, 0.1167, 0.5673], ["H", "4e", 0.1198, 0.112, 0.7329], ["H", "4e", 0.3815, 0.5666, 0.0354], ["O", "4e", 0.31, 0.0342, 0.5885], ["O", "4e", 0.4287, 0.6328, 0.0041], ["Cl", "4e", 0.3463, -0.0014, 0.1228], ["F", "4e", 0.0527, 0.0644, 0.3003], ["F", "4e", 0.0588, 0.7504, 0.6462], ["F", "4e", 0.5117, 0.1765, 0.0173]], "relaxed_in": "r²SCAN+rVV10", "starting_structure": "a measured one from the Crystallography Open Database"}, "ground_state": {"method": "r²SCAN+rVV10", "program": "dft", "energy_above_hull_meV_per_atom": 233, "magnetic_order": "none"}, "notes_on_the_results": {"notes": ["Every transition is moved up by 0.81 eV, which makes the least direct gap 4.30 eV, as in HSE06. The band gap in HSE06 is 3.94 eV, and without phonons nothing is absorbed between the two.", "The transition across r²SCAN+rVV10's least direct gap, at Γ, is forbidden or nearly so: its Kane energy 2|p|²/m is under 0.01 eV. The first transition at that point whose mean Kane energy is 1 eV or more lies 0.20 eV higher.", "Some polarisation reaches 1 per μm at 4.42 eV, and at 5.19 eV all of them do, a spread of 0.78 eV. The first polarisation lies at 32° from c and the last at 36° from a, 78° apart.", "Up to 11 eV, the mean ε₂, smoothed by 0.1 eV, has peaks of 5.0 at 4.9 eV, 4.9 at 6.1 eV, 1.6 at 7.5 eV and 1.3 at 9.3 eV.", "The remaining notes are on the crystal's structure and ground state.", "Its volume ends 9% smaller than in the measured structure from which it began. The calculation leaves out thermal and zero-point expansion."]}, "run_times": {"this_property": ["HSE06 single point with band energies (60 atoms, 10 k-points, bands at 6 k-points): 41 s on 32 vCPUs (Intel Xeon).", "r²SCAN+rVV10 single point with independent-particle optics (60 atoms, 24 k-points, 12-point k-mesh for the optics, 297 bands, k·p interpolation between the k-points): 1.8 min on 16 vCPUs (Intel Xeon).", "r²SCAN+rVV10 single point with independent-particle optics (60 atoms, 24 k-points, 1 k-point for the optics, 87 empty bands): 42 s on 16 vCPUs (Intel Xeon).", "Together these used 61 vCPU-minutes."]}}